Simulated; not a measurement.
{"formula": "BaYAuTe3", "space_group": "C2/m", "property": "Mössbauer parameters", "of": {"nucleus": "197Au"}, "method": {"name": "r²SCAN+rVV10", "program": "dft", "known_error": "Those of linear gold(I) were 11 to 38% too small, and those of square-planar gold(III) up to 1.9 mm/s off, most of all where the measured one is near zero."}, "notes": ["Spin–orbit coupling is left out, which can move the gradients at and beside Au and Te. In our tests it moved some heavy elements' by next to nothing, and Bi's in Bi₂Se₃ by over half.", "The remaining notes are on the crystal's structure and ground state.", "Without spin–orbit coupling, a narrow gap in r²SCAN+rVV10 of a compound of Sb, Te, Hg or Tl can be too wide as well as too narrow.", "With spin–orbit coupling a gap in r²SCAN+rVV10 is usually too narrow, so it needn't be nearer the real one than the gap without."], "caution": "The crystal's structure or ground state is in some doubt; see the notes after the results.", "structure": {"cell": {"a": 19.846, "b": 4.451, "c": 9.001, "beta": 100.66}, "sites": [["Ba", "4i", 0.1276, 0, 0.5781], ["Y", "4i", 0.1618, 0, 0.0899], ["Au", "4i", 0.4514, 0, 0.7906], ["Te", "2a", 0, 0, 0], ["Te", "2d", 0, 0.5, 0.5], ["Te", "4i", 0.3151, 0, 0.6694], ["Te", "4i", 0.3232, 0, 0.1331]], "relaxed_in": "r²SCAN+rVV10", "starting_structure": "a calculated one from the Open Quantum Materials Database"}, "values": {"sites": {"Au": {"isomer_shift_mm_per_s": null, "quadrupole_splitting_mm_per_s": 1.0, "Vzz_1e21_V_per_m2": 8.87, "asymmetry": 0.6, "Vzz_axis": "along b"}}}, "ground_state": {"method": "r²SCAN+rVV10", "program": "dft", "energy_above_hull_meV_per_atom": 89, "magnetic_order": "none"}, "notes_on_the_results": {"notes": ["The parameters are for atoms at rest. Velocities are for the γ ray of 77.3 keV. The splitting has the sign of eQVzz, for the ground level's tabulated quadrupole moment Q of +547 mb (Stone, IAEA, INDC(NDS)-0833, 2021).", "At Au the isomer shift comes out as −0.79 mm/s.", "By Löwdin's projections in the DFT code, Au's d orbitals hold 9.79 electrons, and dxy + dx²−y² − (dxz + dyz)/2 − dz² is −0.01, with z along the axis of Vzz. These counts move charge from anions to cations, so they compare only between sites with like neighbours, and to about 0.03 electron. A positive imbalance makes Vzz more positive, but uneven p orbitals, which aren't counted, often outweigh it.", "The isomer shift is against a source in Pt, from the density at the nucleus by a straight line that is fitted to the measured shifts of 12 sites. It misses those by nearly a fifth of their range, so the shift isn't given as a value.", "The remaining notes are on the crystal's structure and ground state.", "The crystal lies 89 meV per atom above another structure of this formula, one from Alexandria in space group Cmcm."]}, "run_times": {"this_property": ["r²SCAN+rVV10 single point with electric field gradients (12 atoms, 108 k-points): 26 s on 4 vCPUs (Intel Xeon).", "r²SCAN+rVV10 single point (12 atoms, 108 k-points): 28 s on 16 vCPUs (Intel Xeon).", "Together these used 9.2 vCPU-minutes."]}}